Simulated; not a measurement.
{"formula": "SrSeO3", "space_group": "P2_1/c", "property": "point defect", "of": {"defect": "Li on Sr's site"}, "method": {"name": "DD-RSH-CAM supercell at one k-point, with the atoms held where r²SCAN+rVV10 left them after a search in PBEsol, and corrected for its size", "program": "VASP 6.6.1, with our DFT code for the band gap and the permittivities, and pydefect 0.10.1 for the correction", "known_error": "Four deep acceptors' levels were 0.4 to 1.2 eV deeper than measured."}, "notes": ["Charges from +1 to −1 were calculated, in a supercell of 80 atoms whose images lie 11.4 Å apart. There, at one mean-value k-point, away from Γ, VASP relaxed ten defect structures with PBEsol, and then, with r²SCAN+rVV10, the best at each charge that the defect held. A relaxation stops, often at its first step in the second functional, once it is predicted to gain under 4 meV more in the first or 8 meV in the second, and that gain is counted. One that runs out of steps may have up to 50 meV left. The size correction (after Kumagai and Oba) uses a static permittivity of 9.1 to 16.7 by axis.", "VASP then ran DD-RSH-CAM on four of the defect's structures and on the perfect cell, with the atoms held. Those are the states that were stable in r²SCAN or might become so, and the hybrid hasn't tested any other charge. The valence-band top is the perfect cell's highest level, moved by r²SCAN's step from its k-point to the true top, and the gap of 7.6 eV is DD-RSH-CAM's by our DFT code. DD-RSH-CAM's share of exact exchange falls from 100% at short range to 30% at long range, which is the inverse of the crystal's electronic permittivity, and is half way between at 0.3 Å.", "This Li has no valence electron left to give once the defect's charge is −1, so at +1 the further holes are on the host's atoms. Only the nearest neighbours are listed, so longer bonds may be left out.", "The remaining notes are on the crystal's structure and ground state.", "The gap in r²SCAN+rVV10 is typically 20 to 30% too narrow, by our tests."], "caution": "Some of these results are doubtful; see the notes after them.", "structure": {"cell": {"a": 5.706, "b": 6.486, "c": 8.132, "beta": 95.38}, "sites": [["Sr", "4e", 0.1454, 0.215, 0.1746], ["Se", "4e", 0.3424, 0.6927, 0.0823], ["O", "4e", 0.0966, 0.6584, 0.5973], ["O", "4e", 0.3539, -0.0628, 0.7657], ["O", "4e", 0.2296, 0.5087, 0.9479]], "relaxed_in": "r²SCAN+rVV10", "starting_structure": "a calculated one from the Alexandria database"}, "values": {"host_band_gap_eV": 7.61, "stable_charges": [1, 0, -1], "further_charges_may_be_stable": true, "transition_levels": [{"charges": "+1/0", "above_valence_band_eV": 0.74, "below_conduction_band_eV": 6.87}, {"charges": "0/-1", "above_valence_band_eV": 1.67, "below_conduction_band_eV": 5.94}]}, "ground_state": {"method": "r²SCAN+rVV10", "program": "our DFT code", "energy_above_hull_meV_per_atom": 71, "magnetic_order": "none"}, "notes_on_the_results": {"notes": ["As the Fermi level rises through the gap, the defect's charge goes from +1 to 0, then −1. (+1/0) lies 0.74 eV above the valence-band top and 6.87 eV below the conduction-band bottom. (0/−1) lies 1.67 eV above the valence-band top and 5.94 eV below the conduction-band bottom.", "Counting from the valence-band top, the study from r²SCAN+rVV10's energies, in HSE06's gap of 5.9 eV, has (0/−1) at 1.33 eV. That puts (0/−1) 4.56 eV below HSE06's conduction-band bottom. That study's energy at a charge of 0 isn't plain r²SCAN's, whose self-interaction tends to spread a carrier. The trapped hole's energy is taken from its orbital, as calculated in the same structure without that carrier.", "At a charge of −1, it has 5 O at 1.96 to 2.90 Å, where Sr had 8 O at 2.51 to 3.02 Å (of which 3 O are now 3.22 to 3.58 Å away), and lies 0.6 Å off the site. At a charge of 0, with one unpaired electron and 89% of the atoms' spin on three O and one Se, it has 6 O at 1.97 to 3.04 Å, where Sr had 8 O at 2.51 to 3.02 Å (of which 3 O are now 3.23 to 3.91 Å away), and lies 0.9 Å off the site. At a charge of +1, it has 5 O at 1.93 to 2.84 Å, where Sr had 8 O at 2.51 to 3.02 Å (of which 3 O are now 2.78 to 3.97 Å away), and lies 0.8 Å off the site, and 3 O atoms have moved 0.7 to 0.8 Å off their sites, and two O have formed a bond of 1.47 Å.", "At a charge of +1, DD-RSH-CAM leaves a force of 1.9 eV/Å, net of any in the perfect cell, on an atom, so that state might gain up to some tenths of an eV by relaxing. With self-interaction taken out, the study in r²SCAN traps a hole 1.33 eV from the valence-band top, at a charge of 0. Methods can differ by half an eV or more on such a carrier, even on one structure.", "No starting structure put a second hole into the first one's distortion, so a state with two may lie lower than any here, which would deepen its level or add one.", "In the study in r²SCAN, the last hole at a charge of +1 is bound hardly more deeply, if at all, than one that traps itself in the perfect crystal, which gains 0.68 eV with its self-interaction avoided. So it may belong or pass to the host, and that charge may not be stable. In our tests on nine oxides of Zn, Cd or main-group metals, DD-RSH-CAM's gap was always wider than the measured one, by 0.7 eV on average. So this gap may be too wide, and levels may lie nearer one edge or both than is given.", "The remaining notes are on the crystal's structure and ground state.", "The crystal's relaxation moved far from the starting structure.", "The crystal's strongest bonds, judged by their lengths, formed layers before its relaxation, and now form a three-dimensional network.", "The crystal lies 71 meV per atom above another structure of this formula, a measured one (COD 2213989) in space group P2_1/m."]}, "run_times": {"this_property": ["Our DFT code, r²SCAN DFPT permittivity and Born charges with their ground state (20 atoms, 36 k-points, further k-points of its own for the field's response): 15 s on 16 vCPUs (Intel Xeon).", "Our DFT code, RPA@r²SCAN dielectric matrix at one q-point with its ground state (20 atoms, 2 k-points, 1,250 empty bands, 150 eV screening cutoff): 36 s on 16 vCPUs (Intel Xeon).", "Our DFT code, DD-RSH-CAM single point (20 atoms, 24 k-points): 51 s on 16 vCPUs (Intel Xeon).", "Our DFT code, DD-RSH-CAM's screened stand-in single point with band energies (20 atoms, 24 k-points, bands at 1 k-point): 74 s on 16 vCPUs (Intel Xeon).", "Our DFT code, r²SCAN single point (20 atoms, 36 k-points): 25 s on 4 vCPUs (Intel Xeon).", "Our DFT code, r²SCAN single point (20 atoms, 126 k-points): 17 s on 16 vCPUs (Intel Xeon).", "Our DFT code, r²SCAN single point with band energies (20 atoms, 36 k-points, bands at 94 k-points): 16 s on 16 vCPUs (Intel Xeon).", "Our DFT code, r²SCAN single point with band energies, 2 runs (20 atoms): 23 s (60 k-points, bands at 4 k-points) and 28 s (36 k-points, bands at 10 k-points) on 4 vCPUs (Intel Xeon).", "Our DFT code, HSE06 single point (20 atoms, 24 k-points): 51 s on 16 vCPUs (Intel Xeon).", "Our DFT code, r²SCAN DFPT Γ-point phonons, permittivity and Born charges with their ground state (20 atoms, 36 k-points, further k-points of its own for the field's response): 45 s on 16 vCPUs (Intel Xeon).", "pydefect, finite-size charge corrections, 27 runs: 2 to 3 s each on 4 vCPUs (AMD EPYC), summing to 58 s.", "Its runs, timed or not, include those on the perfect crystal, and the semilocal search for the defect's structures."]}}